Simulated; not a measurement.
{"formula": "BaScBi", "space_group": "I4/mmm", "property": "a calculation that gave no result", "of": {"calculation": "magnetocrystalline anisotropy", "settings": {"functional": "r2SCAN", "self-consistent": false}}, "method": {"name": "magnetocrystalline anisotropy, for the crystal as relaxed in r²SCAN+rVV10", "program": "dft"}, "notes": ["The remaining notes are on the crystal's structure and ground state.", "r²SCAN+rVV10 can give a metal moments that are too large, or that the real one lacks, and can choose the wrong order."], "structure": {"cell": {"a": 4.798, "c": 17.804}, "sites": [["Ba", "4e", 0, 0, 0.1732], ["Sc", "4c", 0, 0.5, 0], ["Bi", "4e", 0, 0, 0.3848]], "relaxed_in": "r²SCAN+rVV10", "starting_structure": "a calculated one from the Alexandria database"}, "ground_state": {"method": "r²SCAN+rVV10", "program": "dft", "energy_above_hull_meV_per_atom": 53, "magnetic_order": "ferromagnetic"}, "notes_on_the_results": {"notes": ["The anisotropy is not settled, since the spins' response to spin–orbit coupling could not be solved."]}, "run_times": {"this_calculation": ["r²SCAN single point with force-theorem magnetic anisotropy, stopped by an error (6 atoms, 243 k-points, spin-polarised): 17 s on 16 vCPUs (AMD EPYC)."]}}